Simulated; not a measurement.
{"formula": "Zr4TcZn3", "space_group": "P4/mmm", "property": "Bader charges", "method": {"name": "r²SCAN, with Bader's analysis of the density", "program": "our DFT code", "known_error": "In our tests on over 100 crystals, our DFT code's and VASP's mean charges of an element differed by 0.01 e in the median, and by about 0.3 e at most, in perchlorates, where our DFT code's match a calculation with all the electrons."}, "notes": ["Sites are numbered by element in the order of the structure's list, and are given only where an element's atoms differ by 0.05 e or more.", "A Bader charge is not an oxidation state: in a salt it's usually smaller, and in an alloy it also counts how the atoms share the space.", "Our own script averages the atoms' charges, and gives any maximum of the density on a bond between two like atoms of a non-metal or metalloid to those atoms.", "Electrons between the atoms, as in an electride, count as an atom's unless the density has a maximum there."], "values": {"mean_charges_e": {"Zr": 1.21, "Tc": -1.59, "Zn": -1.08}, "charges_of_unlike_sites_e": {"Zr1": 1.31, "Zr2": 1.11}, "mean_basin_volumes_Å3": {"Zr": 15.9, "Tc": 22.8, "Zn": 19.9}}, "structure": {"cell": {"a": 3.336, "c": 13.123}, "sites": [["Zr", "2g", 0, 0, 0.1188], ["Zr", "2g", 0, 0, 0.3734], ["Tc", "1c", 0.5, 0.5, 0], ["Zn", "1d", 0.5, 0.5, 0.5], ["Zn", "2h", 0.5, 0.5, 0.248]], "relaxed_in": "r²SCAN", "starting_structure": "a calculated one from the Alexandria database"}, "ground_state": {"method": "r²SCAN", "program": "our DFT code", "energy_above_hull_meV_per_atom": 1, "magnetic_order": "none"}, "run_times": {"this_property": ["Our DFT code, r²SCAN single point with Bader charges (8 atoms, 676 k-points): 43 s on 4 vCPUs (Intel Xeon)."]}}